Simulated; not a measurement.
{"formula": "RhZn2Al", "space_group": "I-4m2", "property": "orbital make-up of the electronic states", "method": {"name": "r²SCAN, with Löwdin's projections of the states", "program": "our DFT code", "known_error": "In our tests on 61 crystals, our DFT code and VASP agreed within 0.05 eV on a centre and 1 point on a share nine times in ten, but another choice of orbitals often changes a share by 10 to 60% of itself, and typically moves a centre by 0.1 eV, or by 0.3 for an early metal's d and 0.7 for a metal's p."}, "notes": ["Our DFT code projects the states on free atoms' orbitals, made orthogonal by Löwdin's method, and our own script averages over energy, so counts and shares are approximate.", "A shell's centre is the mean energy of the middle 80% of its filled states, over all its element's atoms, and its marks are the means around their 10% and 90% points. Its count includes its share of the bonds, so a formally empty shell has one too.", "In our tests against measurement (in arXiv:1505.05245 and arXiv:2007.11150), r²SCAN put the d states of Zn and Cd 1.6 to 3.2 eV too high.", "Energies are from the Fermi level, and states are counted down to −12 eV, or −17 for Zn 3d and Al 3p. A shell may have gaps between its marks, so its centre is a mean and needn't be a level. Weight in a distant band can pull a mark far out, and the centre too.", "Densities of states are of both spins, and are converged to about 5%, except beside narrow peaks and in dips. Those at the Fermi level are averaged over about 0.1 eV, so beside a steep edge they take in its tail.", "The rest of the states lies in shells that aren't named, such as most elements' outer s, or in no orbital, as between the atoms. Most metals' empty p shells aren't projected on, so their neighbours' counts and shares take in part of that weight."], "structure": {"cell": {"a": 3.733, "c": 7.83}, "sites": [["Rh", "2a", 0, 0, 0], ["Zn", "2b", 0, 0, 0.5], ["Zn", "2c", 0, 0.5, 0.25], ["Al", "2d", 0, 0.5, 0.75]], "relaxed_in": "r²SCAN", "starting_structure": "a calculated one from the Alexandria database"}, "values": {"filled_shells": {"Rh 4d": {"electrons_per_atom": 8.7, "centre_eV": -2.75, "lower_mark_eV": -5.1, "upper_mark_eV": -1.2}, "Zn 3d": {"electrons_per_atom": 9.9, "centre_eV": -7.8, "lower_mark_eV": -8.2, "upper_mark_eV": -7.2}, "Al 3p": {"electrons_per_atom": 2.9, "centre_eV": -4.14, "lower_mark_eV": -8.3, "upper_mark_eV": -0.8}}, "states_at_the_fermi_level_per_eV_per_atom": 0.31, "mean_states_per_eV_per_atom_in_ranges_from_the_fermi_level": {"−1.5 to 0 eV": 0.44, "−0.3 to 0 eV": 0.34, "0 to 0.3 eV": 0.27, "0 to 1.5 eV": 0.24}, "shares_at_the_fermi_level_percent": {"Rh 4d": 43, "Al 3p": 29, "Zn 3d": 2, "the rest": 25}, "states_at_the_fermi_level_per_eV_per_atom_of_its_element": {"Rh 4d": 0.54, "Zn 3d": 0.013, "Al 3p": 0.37}}, "ground_state": {"method": "r²SCAN", "program": "our DFT code", "energy_above_hull_meV_per_atom": 86, "magnetic_order": "none"}, "notes_on_the_results": {"notes": ["Within 1.5 eV of the Fermi level the density of states, per eV and atom and averaged over about 0.1 eV, is highest (0.85) at −1.40 eV. Within 1.5 eV of the Fermi level it is lowest (0.19) at +0.90 eV."]}, "run_times": {"this_property": ["Our DFT code, r²SCAN single point with density of states (4 atoms, 11×11×11 k-mesh, 19×19×19 k-mesh for the density of states): 52 s on 4 vCPUs (Intel Xeon)."]}}